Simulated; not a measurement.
{"formula": "Ni3V2O8", "space_group": "Cmce", "property": "the elastic constants, and the bulk, shear and Young's moduli", "method": {"name": "small strains, starting from the crystal as relaxed in r²SCAN", "program": "VASP 6.6.1", "run_in": "r²SCAN", "as_run": ["VASP strained the relaxed crystal, in r²SCAN."], "in_general": "The cell is strained slightly along each independent direction, its atoms are relaxed, and the elastic constants are read from the stresses, in the ground state's own method and magnetic order. The moduli are Hill's means for a dense polycrystal at 0 K. They say how a perfect crystal gives at first, and nothing of when it yields or breaks. Our DFT code, VASP or ABINIT gives the forces and stresses, and our own scripts fit the constants to them. Outside our DFT code they also relax the atoms, and they correct VASP's stress for its cutoff."}, "notes": ["VASP strained the relaxed crystal, in r²SCAN."], "values": {"bulk_modulus_in_GPa": 146, "shear_modulus_in_GPa": 72, "Young's_modulus_in_GPa": 186}, "structure": {"cell": {"a": 5.88, "b": 11.369, "c": 8.203}, "sites": [["Ni", "4a", 0, 0, 0], ["Ni", "8e", 0.25, 0.1303, 0.25], ["V", "8f", 0, 0.1243, 0.6183], ["O", "8f", 0, -0.0004, 0.2454], ["O", "8f", 0, 0.248, 0.2303], ["O", "16g", 0.2357, 0.1185, 0.4978]], "relaxed_in": "r²SCAN", "starting_structure": "a measured one from the Crystallography Open Database"}, "notes_on_the_results": {"notes": ["Elastic constants in GPa (atoms relaxed under strains of about 1%, x along a and y in the plane of a and b, averaged over magnetic domains): C₁₁ = 234, C₁₂ = 96.7, C₁₃ = 97.7, C₂₂ = 255, C₂₃ = 96.4, C₃₃ = 247, C₄₄ = 65.7, C₅₅ = 76.9, C₆₆ = 70.0.", "A polycrystal, by Hill's mean: bulk modulus 146 GPa, shear modulus 72.0 GPa, Young's modulus 186 GPa, Poisson's ratio 0.29."]}, "run_times": {"this_calculation": ["The learned potential PET-OMat, finite-difference Hessian to precondition DFT's relaxation, 9 runs (26 atoms): 11 to 18 s each on 4 vCPUs (AMD EPYC), summing to 2.4 min.", "VASP, r²SCAN relaxation in a fixed cell for the elastic constants, 9 runs (26 atoms, 72 k-points, spin-polarised): from 32 min (3 steps) to 78 min (5 steps) on 32 vCPUs, summing to 8.0 h.", "Together these used 255 vCPU-hours."]}}